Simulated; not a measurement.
{"formula": "LaS", "space_group": "Fm-3m", "property": "relaxed structure and ground state", "method": {"name": "PBE", "program": "VASP 6.6.1", "in_general": "The crystal is relaxed with density functional theory in VASP, a plane-wave PAW code, using PBE, a GGA functional, with spin. DFT starts from a learned potential's guess (PET-MAD or PET-OMat) where that lies near the starting structure, and from the starting structure too where the guess goes far. A few collinear magnetic orders are tried wherever a moment survives, and the relaxation keeps the starting symmetry unless such an order lowers it. All this is at 0 K, for perfectly ordered crystals, without zero-point energy, spin–orbit coupling, a Hubbard U or long-range dispersion forces. VASP gives the energies, forces and stresses, and our own optimiser moves the atoms and the cell, with the stress corrected for the finite cutoff."}, "structure": {"cell": {"a": 5.882}, "sites": [["La", "4a", 0, 0, 0], ["S", "4b", 0.5, 0.5, 0.5]], "relaxed_in": "PBE", "starting_structure": "a measured one from the Crystallography Open Database", "before_relaxation": {"space_group": "Fm-3m", "cell": {"a": 5.854}, "sites": [["La", "4a", 0, 0, 0], ["S", "4b", 0.5, 0.5, 0.5]]}}, "values": {"volume_Å3_per_atom": 25.44, "density_g_per_cm3": 5.58, "formation_energy_eV_per_atom": -2.169, "band_gap_eV": 0.0, "magnetic_order": "none"}, "measured": ["Measured at an unlisted temperature: a = 5.854 Å (High Temperature Science 2, 398, 1970; COD 1539531). The relaxed volume is 1.4% larger."], "notes_on_the_results": {"notes": ["Relaxed LaS: space group Fm-3m, 2 atoms in the primitive cell, 25.44 Å³ per atom, 5.58 g/cm³", "Neighbours: La has 6 S at 2.94 Å [LaS₆ octahedron]. S has 6 La at 2.94 Å.", "Formation energy: −2.169 eV per atom, from double hcp La (space group P6_3/mmc) and orthorhombic S₈ (space group Fddd).", "Magnetism: no moments. No lower state came from starting with parallel spins. The first, coarse run had moments, which died in the relaxation.", "Band gap (PBE): none, so it is a metal. The density of states at the Fermi level, averaged over about 0.1 eV, is 0.63 per eV per atom."]}, "run_times": {"this_calculation": ["VASP, PBE single point, 3 runs (2 atoms, light settings): from 5 s (9×9×9 k-mesh) to 14 s (9×9×9 k-mesh, spin-polarised) on 16 vCPUs (AMD EPYC), summing to 26 s.", "The learned potential PET-OMat, finite-difference Hessian to precondition DFT's relaxation, 3 runs (2 atoms): 9 to 11 s each on 4 vCPUs (AMD EPYC), summing to 29 s.", "VASP, PBE relaxation, 3 runs (2 atoms, 2 steps): from 18 s (13×13×13 k-mesh) to 32 s (1,024 k-points, spin-polarised) on 16 vCPUs (AMD EPYC), summing to 70 s.", "VASP, PBE single point with band energies (2 atoms, 1,024 k-points, bands at 96 k-points): 15 s on 16 vCPUs (Intel Xeon).", "Together these used 32 vCPU-minutes."]}}